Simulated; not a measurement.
{"formula": "Y8CSe3S3", "space_group": "R-3m", "property": "relaxed structure and formation energy", "method": {"name": "r²SCAN", "program": "dft", "known_error": "On compounds other than oxides and halides in our tests, it missed measured formation enthalpies by 0.06 eV per atom and volumes by 1.6% on average. Its competing phases and elements may have used any of our builds. Put on one zero, their energies agreed within 0.13 meV per atom in nine of ten, but about one magnetic run in fifty ended in another state."}, "notes": ["A learned potential took the relaxation's first steps, and DFT finished it. No distortion of lower symmetry was looked for, except any that an order of spins or orbitals brings, so the crystal may be unstable against one.", "The hull is built from a list of measured and predicted phases of these elements, in the same method. Most of those were relaxed by a learned potential and then loosely by DFT, which in a few left the potential's cell as it was.", "In our tests the cohesive energies of 22 transition metals missed by 0.4 eV per atom on average, and a compound carries its elements' errors in proportion.", "The states at the Fermi level are averaged over about 0.1 eV.", "A label such as Y1 counts that element's sites, in the structure's order.", "The formation energy is relative to hcp Y (ferromagnetic in r²SCAN, unlike the real metal; the moments lower that metal by about 40 meV per Y atom), graphite, trigonal Se and orthorhombic S₈.", "Our list of phases has no other structure of this formula, so none was compared."], "values": {"formation_energy_eV_per_atom": -1.833, "energy_above_hull_meV_per_atom": 28, "cohesive_energy_eV_per_atom": 5.63, "band_gap_eV": 0.0, "states_at_fermi_level_per_eV_per_atom": 0.43, "unenhanced_sommerfeld_coefficient_mJ_per_K2_per_mol_of_atoms": 1.02, "density_g_per_cm3": 5.03, "volume_Å3_per_atom": 23.27, "magnetic_order": "none", "dimensions_of_bonding": 3, "is_polar": false, "nearest_neighbours_Å": {"Y–C": 2.52, "Y–S": 2.71, "Y–Se": 2.87}, "neighbours": {"Y1": "3 S at 2.71 Å and 3 Se at 2.89 Å [YS₃Se₃ octahedron, angles 86 to 93°]", "Y2": "1 C at 2.52 Å, 2 S at 2.75 Å, 2 Se at 2.87 Å and 4 Y (2 at 3.52 and 2 at 3.62 Å) [YCS₂Se₂ square pyramid]", "C": "6 Y at 2.52 Å", "Se": "6 Y (4 at 2.87 and 2 at 2.89 Å)", "S": "6 Y (2 at 2.71 and 4 at 2.75 Å)"}, "lowest_mixture_of_other_formulas": [{"formula": "Y6CSe3S2", "space_group": "C2/m", "share_of_atoms": 0.8, "formation_energy_eV_per_atom": -1.947, "structure_is_from": "Alexandria"}, {"formula": "Y6S5", "space_group": "C2/m", "share_of_atoms": 0.147, "formation_energy_eV_per_atom": -2.068, "structure_is_from": "Alexandria"}, {"formula": "Y", "share_of_atoms": 0.053}], "energy_above_that_mixture_meV_per_atom": 28}, "structure": {"cell": {"a": 7.841, "c": 19.666}, "sites": [["Y", "6c", 0, 0, 0.2577], ["Y", "18h", 0.1538, 0.8462, 0.0719], ["C", "3a", 0, 0, 0], ["Se", "9d", 0.5, 0, 0.5], ["S", "9e", 0.5, 0, 0]], "relaxed_in": "r²SCAN", "before_relaxation": {"source": "a calculated one from the Alexandria database", "space_group": "R-3m", "cell": {"a": 7.859, "c": 19.774}, "sites": [["Y", "6c", 0, 0, 0.258], ["Y", "18h", 0.1534, 0.8466, 0.0715], ["C", "3a", 0, 0, 0], ["Se", "9d", 0.5, 0, 0.5], ["S", "9e", 0.5, 0, 0]]}}, "notes_on_the_results": {"notes": ["Through its 3 Se and 3 S, Y1 shares edges with 12 Y, and corners with 6 Y (Y–S/Se–Y 180°). Through its 1 C, 2 Se and 2 S, Y2 shares edges with 8 Y, and corners with 9 Y (Y–S/Se/C–Y 100 to 180°).", "No lower state came from starting with parallel spins. The first, coarse run had moments, which died in the relaxation."]}, "run_times": {"relaxation_and_ground_state": ["The learned potential PET-MAD, first guess at the structure, which DFT may not use (15 atoms): 10 s on 4 vCPUs (AMD EPYC).", "r²SCAN single point, 4 runs (15 atoms): from 12 s (98 k-points, light settings) to 24 s (98 k-points, spin-polarised, light settings) on 4 vCPUs (AMD EPYC), summing to 74 s.", "r²SCAN single point (15 atoms, 320 k-points): 10 s on 16 vCPUs (AMD EPYC).", "r²SCAN relaxation, 2 runs (15 atoms, 5×5×5 k-mesh, spin-polarised, 5 steps): 17 to 19 s each on 16 vCPUs (AMD EPYC).", "r²SCAN single point with band energies (15 atoms, 5×5×5 k-mesh, bands at 90 k-points): 15 s on 16 vCPUs (AMD EPYC).", "Together these used 22 vCPU-minutes."]}}